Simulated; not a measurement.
{"formula": "VIr", "space_group": "Cmmm", "property": "relaxed structure and ground state", "method": {"name": "PBE+D3", "program": "dft", "in_general": "The crystal is relaxed with density functional theory in a plane-wave PAW code, using PBE+D3, with spin. That is PBE, a GGA functional, with the D3(BJ) correction for dispersion forces. DFT starts from a learned potential's guess (PET-MAD or PET-OMat) where that lies near the starting structure, and from the starting structure too where the guess goes far. A few collinear magnetic orders are tried wherever a moment survives, and the relaxation keeps the starting symmetry unless such an order lowers it. All this is at 0 K, for perfectly ordered crystals, without zero-point energy, spin–orbit coupling or a Hubbard U."}, "values": {"volume_Å3_per_atom": 13.4, "density_g_per_cm3": 15.07, "formation_energy_eV_per_atom": -0.531, "band_gap_eV": 0.0, "magnetic_order": "none"}, "structure": {"cell": {"a": 5.763, "b": 6.681, "c": 2.783}, "sites": [["V", "4g", 0.2039, 0, 0], ["Ir", "4j", 0, 0.2844, 0.5]], "relaxed_in": "PBE+D3", "starting_structure": "a measured one from the Crystallography Open Database", "before_relaxation": {"space_group": "Cmmm", "cell": {"a": 5.791, "b": 6.756, "c": 2.796}, "sites": [["V", "4g", 0.22, 0, 0], ["Ir", "4j", 0, 0.28, 0.5]]}}, "measured": ["Measured at an unlisted temperature: a = 5.791 Å, b = 6.756 Å and c = 2.796 Å (Giessen and Grant, Acta Crystallographica 18, 1080, 1965; COD 2310206). The relaxed volume is 2.0% smaller. In the measured cell, the relaxed fractional coordinates put every atom within 0.10 Å of its measured place."], "notes_on_the_results": {"notes": ["Relaxed VIr: space group Cmmm, 4 atoms in the primitive cell, 13.40 Å³ per atom, 15.07 g/cm³", "Neighbours: V has 3 V (1 at 2.35 and 2 at 2.78 Å) and 8 Ir at 2.63 Å. Ir has 8 V at 2.63 Å and 5 Ir (2 at 2.78, 1 at 2.88 and 2 at 2.92 Å).", "Formation energy: −0.531 eV per atom, from bcc V (space group Im-3m) and fcc Ir (space group Fm-3m).", "Magnetism: no moments. No lower state came from starting with parallel or opposed spins.", "Band gap (PBE+D3): none, so it is a metal. The density of states at the Fermi level, averaged over about 0.1 eV, is 0.62 per eV per atom."]}, "run_times": {"this_calculation": ["PBE+D3 single point, 11 runs: from 4 s (4 atoms, 576 k-points, spin-polarised, light settings) to 16 s (8 atoms, 288 k-points, spin-polarised, light settings) on 4 vCPUs (AMD EPYC), summing to 1.7 min.", "PBE+D3 relaxation (4 atoms, 686 k-points, 7 steps): 10 s on 4 vCPUs (AMD EPYC).", "PBE+D3 relaxation (4 atoms, 4,000 k-points, 6 steps): 15 s on 16 vCPUs (Intel Xeon).", "PBE+D3 single point with band energies (4 atoms, 784 k-points, bands at 611 k-points): 13 s on 4 vCPUs (AMD EPYC).", "s-dftd3, D3 dispersion energies at several volumes (4 atoms): 1 s on 4 vCPUs (AMD EPYC).", "Together these used 13 vCPU-minutes."]}}